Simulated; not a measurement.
{"subject": "Ge with Si on 1.56% of the Ge sites (6.8×10²⁰ cm⁻³)", "series": ["Dopants on 1.56% of the Ge sites of Ge (6.8×10²⁰ cm⁻³)", "Si in Ge"], "host": {"name": "Ge", "space_group": "Fd-3m", "conventional_vectors_ang": {"a": [5.676, 0.0, 0.0], "b": [0.0, 5.676, 0.0], "c": [0.0, 0.0, 5.676]}, "about": "Its lattice was relaxed beforehand in our DFT code, with r²SCAN. Its conduction edge is taken at L, whose valleys hold nearly all of its electrons, though at this lattice most of these methods put the valley at Γ a little lower.", "conduction_edge_at": "L", "valence_edge_at": "Γ"}, "cell": {"about": "One neutral dopant in a periodic cell with the undoped lattice, so the dopants form an ordered array, all of them substitutional, with no pairs, clusters or compensating defects. It doesn't show whether so much can be dissolved, or how much of it would be active in a real sample. In particular, one neutral dopant can't form a negative DX centre by taking another's electron.", "formula": "Ge63Si", "nearest_dopants_apart_ang": 11.4, "vectors_ang": [[11.353, 0.0, 0.0], [0.0, 11.353, 0.0], [0.0, 0.0, 11.353]]}, "structure": {"method": "r²SCAN in VASP 6.6.1 (our patched build), on a k-mesh of 3×3×3, through Γ, with our own optimiser. PBEsol first relaxed 6 starts with no symmetry in a cell of 64 atoms: the dopant on its site, with its neighbours moved out or in, with a bond broken in either of two ways, and shaken. r²SCAN then relaxed the lowest few there, each with the symmetry that it nearly had, and the best once more with no symmetry and a bond stretched. A form with less symmetry is taken only if it's lower by about 0.03 eV. In r²SCAN, a dopant whose valence differs from the replaced atom's began with a moment, and unless one is given lost it, or was lower without it. A hybrid's own relaxation, which wasn't run, might trap a carrier that this leaves free.", "site": "Ge site, beside 4 Ge", "point_group": "-43m", "keeps_the_site's_symmetry": true, "dopant's_move_ang": 0.0, "bonds_ang": ["Ge 2.420", "Ge 2.420", "Ge 2.420", "Ge 2.420"], "the_replaced_atom's_bonds_ang": ["Ge 2.458", "Ge 2.458", "Ge 2.458", "Ge 2.458"], "atoms_near_the_dopant_ang": ["Si 0.000 0.000 0.000", "Ge -1.397 -1.397 -1.397", "Ge -1.397 1.397 1.397", "Ge 1.397 -1.397 1.397", "Ge 1.397 1.397 -1.397", "Ge 0.000 2.832 2.832", "Ge 0.000 2.832 -2.832", "Ge 0.000 -2.832 2.832", "Ge 0.000 -2.832 -2.832", "Ge 2.832 0.000 2.832", "Ge 2.832 0.000 -2.832", "Ge 2.832 2.832 0.000", "Ge 2.832 -2.832 0.000", "Ge -2.832 0.000 2.832", "Ge -2.832 0.000 -2.832", "Ge -2.832 2.832 0.000", "Ge -2.832 -2.832 0.000"]}, "lattice_strain": {"method": "r²SCAN in VASP 6.6.1 (our patched build): the doped cell's stress, less the undoped cell's and corrected for the plane waves' cutoff and the forces left on its atoms, over the host's stiffness. This is the strain that would free the cell, to first order, averaged over the dopant's orientations. It includes the free carriers' own effect. The bands below are at the undoped lattice, and the gap's further change is the undoped host's under this strain, in r²SCAN.", "known_error": "Against measured lattices, for 17 dopants in Si, Ge, diamond, GaAs, GaSb and two oxides, the median error in the strain over the dopants' density was 0.25 Å³, or 9%, with every sign right, which passed our check. In those oxides, Nb's in SrTiO₃ was 1% too large, and Sn's in In₂O₃ 37% too small. It has no layered host.", "mean_linear_strain_percent": -0.073, "linear_strain_over_the_dopants'_density_ang3": -1.07, "gap's_further_change_eV": 0.007}, "bands": {"method": "Each method is a self-consistent run in VASP 6.6.1 (our patched build) on the structure above, with a Gaussian smearing of 0.08 eV and no spin–orbit coupling. Our own script unfolds its orbitals by projecting them on the host's Bloch states. A doped cell's band edge is where most of the weight of the host's edge state has gone, so the dopant's own states may lie in the gap beyond it. Where the dopant splits degenerate states, an edge or valley is the mean of those that fold onto one k-point of the cell. Changes are from the same cell with no dopant, and an edge's own shift is against the mean potential at the cores of the host's atoms beyond the dopant's neighbours. A share on an atom is that of the weight within all the atoms' spheres. Carriers count as free where over half of their orbital (or 35%, if that gives a whole number of them) lies on the host's few states nearest the edge, or nearly all on its nearest dozen, and the edge itself holds some. Two filled orbitals that share one such state evenly count as one. The plane waves reach 330 eV, with the PAW files Ge_GW and Si_GW. The array folds host states near the conduction edge onto each other, and the dopant's self-consistent potential mixes them. The scattering potential is the root-mean-square matrix element between those that first become nearly level, about 0.02 eV from the edge and 0.96 Å⁻¹ apart, times the cell's volume. Where a second band is nearly level at the same wavevector, the mean includes the element with it too, which may be zero by symmetry. In the Born approximation the rate of scattering between them goes as its square. It isn't a mobility, and says nothing of scattering between other states. It's left out where the dopant mixes them strongly with further levels.", "known_error": "It missed our check on the differences between one host's dopants. In our tests on F in ZnO and Al in Si, a cutoff of 620 eV with finer grids moved the meta-GGAs' change of gap, Fermi level and mass by at most 1%. For Al in 54 atoms of Si, a finer k-mesh moved HSE06's by 3%, 1% and under 1%. The array's shape matters. For 147 dopants in two shapes of cell, scaled to one concentration, r²SCAN's change of gap differed by a median of 0.012 eV (28% of it), and for one in ten by over 0.04 eV, or more than its own size.", "HSE06, a screened hybrid": {"k_mesh": "2×2×2, shifted off Γ", "spin": "It was run without spin.", "outcome": "It gives no free carriers.", "undoped_gap_eV": 0.734, "gap_change_eV": 0.013, "conduction_edge": {"shift_eV": 0.003, "weight_kept_percent": 100, "on_the_dopant_percent": 1.4, "split_between": [{"shift_eV": -0.011, "weight_percent": 77}, {"shift_eV": 0.048, "weight_percent": 23}]}, "valence_edge": {"shift_eV": -0.01, "weight_kept_percent": 100, "on_the_dopant_percent": 1.0}, "gap_between_the_cell's_filled_and_empty_bands_at_the_k_points_run_eV": 0.717, "next_valleys": [{"band": "conduction", "at": "Γ", "from_the_edge_when_undoped_eV": -0.042, "change_eV": 0.019}, {"band": "conduction", "at": "0.81 of the way from Γ to X", "from_the_edge_when_undoped_eV": 0.322, "change_eV": -0.012}], "conduction_band_at_the_level_that_one_electron_for_each_dopant_would_reach": {"slope_over_the_undoped_band's": 0.99, "at_each_pair_of_k_points": [1.0, 0.99, 0.99, 0.99], "with_only_the_seven_nearest_put_down_to_the_array": 0.99, "with_the_array's_own_slowing": 0.99, "weight_kept_percent": 99, "on_the_dopant_percent": 1.1, "mostly_in_its_shell": "s", "on_the_replaced_atom_when_undoped_percent": 1.6}, "scattering_potential_for_electrons_eV_ang3": 16.0, "notes": ["In this method the undoped conduction band has another state 0.03 eV further into the gap than the edge that is followed, and so a narrower gap than is given."]}, "r²SCAN, a meta-GGA": {"k_mesh": "6×6×6, shifted off Γ", "spin": "It was run without spin.", "outcome": "It gives no free carriers.", "undoped_gap_eV": 0.448, "gap_change_eV": 0.012, "conduction_edge": {"shift_eV": 0.003, "weight_kept_percent": 100, "on_the_dopant_percent": 1.5, "split_between": [{"shift_eV": -0.011, "weight_percent": 76}, {"shift_eV": 0.049, "weight_percent": 23}]}, "valence_edge": {"shift_eV": -0.01, "weight_kept_percent": 100, "on_the_dopant_percent": 0.9}, "gap_between_the_cell's_filled_and_empty_bands_at_the_k_points_run_eV": 0.412, "next_valleys": [{"band": "conduction", "at": "Γ", "from_the_edge_when_undoped_eV": -0.062, "change_eV": 0.02}, {"band": "conduction", "at": "0.81 of the way from Γ to X", "from_the_edge_when_undoped_eV": 0.346, "change_eV": -0.013}], "conduction_band_at_the_level_that_one_electron_for_each_dopant_would_reach": {"slope_over_the_undoped_band's": 0.99, "at_each_pair_of_k_points": [1.0, 0.99, 0.99, 0.99], "with_only_the_seven_nearest_put_down_to_the_array": 0.99, "with_the_array's_own_slowing": 0.99, "weight_kept_percent": 99, "on_the_dopant_percent": 1.2, "mostly_in_its_shell": "s", "on_the_replaced_atom_when_undoped_percent": 1.6}, "scattering_potential_for_electrons_eV_ang3": 17.0, "notes": ["In this method the undoped conduction band has another state 0.06 eV further into the gap than the edge that is followed, and so a narrower gap than is given."]}, "TASK, a meta-GGA made for band gaps": {"k_mesh": "6×6×6, shifted off Γ", "spin": "It was run without spin.", "outcome": "It gives no free carriers.", "undoped_gap_eV": 0.785, "gap_change_eV": 0.013, "conduction_edge": {"shift_eV": 0.003, "weight_kept_percent": 99, "on_the_dopant_percent": 1.4, "split_between": [{"shift_eV": -0.015, "weight_percent": 75}, {"shift_eV": 0.067, "weight_percent": 23}]}, "valence_edge": {"shift_eV": -0.01, "weight_kept_percent": 100, "on_the_dopant_percent": 0.9}, "gap_between_the_cell's_filled_and_empty_bands_at_the_k_points_run_eV": 0.739, "next_valleys": [{"band": "conduction", "at": "Γ", "from_the_edge_when_undoped_eV": -0.077, "change_eV": 0.026}, {"band": "conduction", "at": "0.81 of the way from Γ to X", "from_the_edge_when_undoped_eV": 0.439, "change_eV": -0.018}], "conduction_band_at_the_level_that_one_electron_for_each_dopant_would_reach": {"slope_over_the_undoped_band's": 0.99, "at_each_pair_of_k_points": [1.0, 0.99, 0.99, 0.99], "with_only_the_seven_nearest_put_down_to_the_array": 0.99, "with_the_array's_own_slowing": 0.99, "weight_kept_percent": 99, "on_the_dopant_percent": 1.1, "mostly_in_its_shell": "s", "on_the_replaced_atom_when_undoped_percent": 1.6}, "scattering_potential_for_electrons_eV_ang3": 23.0, "notes": ["The cell's own gap is narrower than that between these edges, since other states lie between them.", "In this method the undoped conduction band has another state 0.08 eV further into the gap than the edge that is followed, and so a narrower gap than is given."]}, "LAK, a meta-GGA made for gaps and bonding": {"k_mesh": "6×6×6, shifted off Γ", "spin": "It was run without spin.", "outcome": "It gives no free carriers.", "undoped_gap_eV": 0.754, "gap_change_eV": 0.013, "conduction_edge": {"shift_eV": 0.002, "weight_kept_percent": 100, "on_the_dopant_percent": 0.9, "split_between": [{"shift_eV": -0.004, "weight_percent": 91}, {"shift_eV": 0.07, "weight_percent": 9}]}, "valence_edge": {"shift_eV": -0.011, "weight_kept_percent": 100, "on_the_dopant_percent": 1.0}, "gap_between_the_cell's_filled_and_empty_bands_at_the_k_points_run_eV": 0.755, "next_valleys": [{"band": "conduction", "at": "Γ", "from_the_edge_when_undoped_eV": 0.032, "change_eV": 0.019}, {"band": "conduction", "at": "0.81 of the way from Γ to X", "from_the_edge_when_undoped_eV": 0.301, "change_eV": -0.012}], "conduction_band_at_the_level_that_one_electron_for_each_dopant_would_reach": {"slope_over_the_undoped_band's": 0.99, "at_each_pair_of_k_points": [1.0, 0.99, 0.99, 0.99], "with_only_the_seven_nearest_put_down_to_the_array": 0.99, "with_the_array's_own_slowing": 0.99, "weight_kept_percent": 99, "on_the_dopant_percent": 1.2, "mostly_in_its_shell": "s", "on_the_replaced_atom_when_undoped_percent": 1.6}, "scattering_potential_for_electrons_eV_ang3": 15.0}, "agreement": "The methods agree on the number of free carriers. At the undoped lattice the gap widens in HSE06, r²SCAN, TASK and LAK."}, "run_times": ["PBEsol relaxation of a doped cell in VASP, 6 runs (64 atoms): 216 to 466 s each on 8 vCPUs (AMD EPYC).", "r²SCAN relaxation of a doped cell in VASP (64 atoms): 230 s on 16 vCPUs (AMD EPYC).", "r²SCAN relaxation of a doped cell in VASP (64 atoms): 662 s on 32 vCPUs (AMD EPYC).", "r²SCAN stress of the doped cell in VASP (64 atoms): 575 s on 16 vCPUs (AMD EPYC).", "r²SCAN stress of the undoped cell in VASP (64 atoms): 479 s on 16 vCPUs (AMD EPYC).", "r²SCAN bands of the doped cell in VASP (64 atoms): 315 s on 32 vCPUs (AMD EPYC).", "r²SCAN bands of the undoped cell in VASP (64 atoms): 293 s on 32 vCPUs (AMD EPYC).", "TASK bands of the doped cell in VASP (64 atoms): 308 s on 32 vCPUs (AMD EPYC).", "TASK bands of the undoped cell in VASP (64 atoms): 286 s on 32 vCPUs (AMD EPYC).", "LAK bands of the doped cell in VASP (64 atoms): 318 s on 32 vCPUs (Intel Xeon).", "LAK bands of the undoped cell in VASP (64 atoms): 278 s on 32 vCPUs (Intel Xeon).", "HSE06 bands of the doped cell in VASP (64 atoms): 1,194 s on 32 vCPUs (AMD EPYC).", "HSE06 bands of the undoped cell in VASP (64 atoms): 974 s on 32 vCPUs (AMD EPYC)."]}